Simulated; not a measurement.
{"formula": "Ba2SrCaCu", "space_group": "P4/mmm", "property": "relaxed structure and formation energy", "method": {"name": "r²SCAN", "program": "dft", "known_error": "On alloys and other crystals with few anions or none in our tests, it missed measured formation enthalpies by 0.05 eV per atom and volumes by 1.5% on average. Its competing phases and elements may have used any of our builds. Put on one zero, their energies agreed within 0.13 meV per atom in nine of ten, but about one magnetic run in fifty ended in another state."}, "notes": ["A learned potential took the relaxation's first steps, and DFT finished it. No distortion of lower symmetry was looked for, except any that an order of spins or orbitals brings, so the crystal may be unstable against one.", "The hull is built from a list of measured and predicted phases of these elements, in the same method. Most of those were relaxed by a learned potential and then loosely by DFT, which in a few left the potential's cell as it was.", "In our tests the cohesive energies of 22 transition metals missed by 0.4 eV per atom on average, and a compound carries its elements' errors in proportion.", "The states at the Fermi level are averaged over about 0.1 eV.", "The formation energy is relative to bcc Ba, fcc Sr (ferromagnetic in r²SCAN, unlike the real metal; the moments lower that metal by about 8 meV per Sr atom), fcc Ca and fcc Cu.", "Our list of phases has no other structure of this formula, so none was compared."], "structure": {"cell": {"a": 6.368, "c": 5.961}, "sites": [["Ba", "2e", 0, 0.5, 0.5], ["Sr", "1a", 0, 0, 0], ["Ca", "1c", 0.5, 0.5, 0], ["Cu", "1d", 0.5, 0.5, 0.5]], "relaxed_in": "r²SCAN", "before_relaxation": {"source": "a calculated one from the Alexandria database", "space_group": "P4/mmm", "cell": {"a": 6.398, "c": 5.887}, "sites": [["Ba", "2e", 0, 0.5, 0.5], ["Sr", "1a", 0, 0, 0], ["Ca", "1c", 0.5, 0.5, 0], ["Cu", "1d", 0.5, 0.5, 0.5]]}}, "values": {"formation_energy_eV_per_atom": 0.034, "energy_above_hull_meV_per_atom": 88, "cohesive_energy_eV_per_atom": 2.34, "band_gap_eV": 0.0, "states_at_fermi_level_per_eV_per_atom": 0.79, "unenhanced_sommerfeld_coefficient_mJ_per_K2_per_mol_of_atoms": 1.85, "density_g_per_cm3": 3.2, "volume_Å3_per_atom": 48.34, "magnetic_order": "none", "dimensions_of_bonding": 3, "is_polar": false, "nearest_neighbours_Å": {"Ca–Cu": 2.98, "Ba–Cu": 3.18, "Ba–Sr": 4.36}, "neighbours": {"Ba": "2 Cu at 3.18 Å (180° apart), 4 Sr at 4.36 Å and 4 Ca at 4.36 Å", "Sr": "8 Ba at 4.36 Å and 4 Ca at 4.50 Å [cuboctahedron]", "Ca": "2 Cu at 2.98 Å (180° apart), 8 Ba at 4.36 Å and 4 Sr at 4.50 Å", "Cu": "2 Ca at 2.98 Å and 4 Ba at 3.18 Å"}, "lowest_mixture_of_other_formulas": [{"formula": "Ba13Sr2", "space_group": "P-1", "share_of_atoms": 0.452, "formation_energy_eV_per_atom": -0.022, "structure_is_from": "Alexandria"}, {"formula": "CaCu", "space_group": "P2_1/m", "share_of_atoms": 0.4, "formation_energy_eV_per_atom": -0.108, "structure_is_from": "the Materials Project"}, {"formula": "BaSr17", "space_group": "C2/m", "share_of_atoms": 0.148, "formation_energy_eV_per_atom": -0.006, "structure_is_by_analogy": true}], "energy_above_that_mixture_meV_per_atom": 88}, "notes_on_the_results": {"notes": ["No lower state came from starting with parallel or opposed spins."]}, "run_times": {"relaxation_and_ground_state": ["The learned potential PET-MAD, first guess at the structure, which DFT may not use (5 atoms): 20 s on 4 vCPUs (AMD EPYC).", "r²SCAN single point, 8 runs: from 7 s (5 atoms, 128 k-points, light settings) to 50 s (10 atoms, 64 k-points, spin-polarised, light settings) on 4 vCPUs (Intel Xeon), summing to 3.6 min.", "r²SCAN relaxation (5 atoms, 150 k-points, 6 steps): 19 s on 4 vCPUs (Intel Xeon).", "r²SCAN relaxation (5 atoms, 360 k-points, 4 steps): 26 s on 16 vCPUs (Intel Xeon).", "r²SCAN single point with band energies (5 atoms, 180 k-points, bands at 100 k-points): 18 s on 4 vCPUs (Intel Xeon).", "Together these used 25 vCPU-minutes."]}}